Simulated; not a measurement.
{"formula": "Ni8Pt2Sn", "space_group": "C2/m", "property": "relaxed structure and formation energy", "method": {"name": "r²SCAN", "program": "dft", "known_error": "On magnetic metals in our tests, it missed measured formation enthalpies by 0.08 eV per atom and volumes by 2% on average. Its competing phases and elements may have used any of our builds. Put on one zero, their energies agreed within 0.13 meV per atom in nine of ten, but about one magnetic run in fifty ended in another state."}, "notes": ["A learned potential took the relaxation's first steps, and DFT finished it. No distortion of lower symmetry was looked for, except any that an order of spins or orbitals brings, so the crystal may be unstable against one.", "The values with spin–orbit coupling rest on a further run, with no atom moved and the spins started along c. All the others leave it out.", "The hull is built from a list of measured and predicted phases of these elements, in the same method. Most of those were relaxed by a learned potential and then loosely by DFT, which in a few left the potential's cell as it was.", "In our tests the cohesive energies of 22 transition metals missed by 0.4 eV per atom on average, and a compound carries its elements' errors in proportion.", "The states at the Fermi level are averaged over about 0.1 eV.", "A label such as Ni1 counts that element's sites, in the structure's order.", "The formation energy is relative to ferromagnetic fcc Ni, fcc Pt and grey Sn.", "Our list of phases has no other structure of this formula, so none was compared.", "r²SCAN puts grey tin, the reference for Sn, about 0.1 eV per atom too far below white tin, the metal (against the real difference in Mehl et al., arXiv:2010.07168). So a metal's formation energy can be about 0.1 eV too high for each Sn atom, as our fit to measured intermetallics also finds, with a wide scatter. That changes its energy above the hull only where elemental Sn is a competing phase.", "r²SCAN can give a metal moments that are too large, or that the real one lacks, and can choose the wrong order."], "values": {"formation_energy_eV_per_atom": -0.073, "energy_above_hull_meV_per_atom": 70, "cohesive_energy_eV_per_atom": 4.79, "band_gap_eV": 0.0, "states_at_fermi_level_per_eV_per_atom": 1.13, "unenhanced_sommerfeld_coefficient_mJ_per_K2_per_mol_of_atoms": 2.66, "density_g_per_cm3": 12.07, "volume_Å3_per_atom": 12.23, "magnetic_order": "ferromagnetic", "kind_of_order_is_decided_in_this_method": true, "net_moment_μB_per_formula_unit": 4.88, "formation_energy_with_spin_orbit_eV_per_atom": -0.072, "band_gap_with_spin_orbit_eV": 0.0, "states_at_fermi_level_with_spin_orbit_per_eV_per_atom": 1.16, "dimensions_of_bonding": 3, "is_polar": false, "nearest_neighbours_Å": {"Ni–Ni": 2.47, "Ni–Pt": 2.5, "Ni–Sn": 2.59}, "neighbours": {"Ni1": "8 Ni at 2.49 to 2.64 Å, 3 Pt (2 at 2.57 and 1 at 2.70 Å) and 1 Sn at 2.61 Å [cuboctahedron]", "Ni2": "3 Pt (1 at 2.54 and 2 at 2.55 Å), 8 Ni at 2.56 to 2.62 Å and 1 Sn at 2.59 Å [cuboctahedron]", "Ni3": "7 Ni at 2.56 to 2.64 Å, 2 Sn at 2.59 Å and 3 Pt (2 at 2.59 and 1 at 2.60 Å) [cuboctahedron]", "Ni4": "9 Ni at 2.47 to 2.64 Å, 1 Pt at 2.50 Å and 2 Sn at 2.63 Å [cuboctahedron]", "Pt": "10 Ni at 2.50 to 2.70 Å and 2 Pt at 2.70 Å [cuboctahedron]", "Sn": "12 Ni (6 at 2.59, 2 at 2.61 and 4 at 2.63 Å) [cuboctahedron]"}, "shortest_distances_of_other_pairs_Å": {"Pt–Sn": 3.66, "Sn–Sn": 3.68}, "lowest_mixture_of_other_formulas": [{"formula": "Ni", "share_of_atoms": 0.455}, {"formula": "Ni3Pt", "space_group": "Pm-3m", "share_of_atoms": 0.364, "formation_energy_eV_per_atom": -0.09, "structure_is_from": "the Materials Project"}, {"formula": "PtSn", "space_group": "P6_3/mmc", "share_of_atoms": 0.182, "formation_energy_eV_per_atom": -0.607, "structure_is_from": "the Materials Project"}], "energy_above_that_mixture_meV_per_atom": 70}, "structure": {"cell": {"a": 13.128, "b": 3.676, "c": 5.795, "beta": 105.76}, "sites": [["Ni", "4i", 0.0886, 0, 0.4605], ["Ni", "4i", 0.1828, 0, 0.9115], ["Ni", "4i", 0.3623, 0, 0.8171], ["Ni", "4i", 0.4563, 0, 0.2826], ["Pt", "4i", 0.277, 0, 0.3561], ["Sn", "2a", 0, 0, 0]], "relaxed_in": "r²SCAN", "before_relaxation": {"source": "a calculated one from the Alexandria database", "space_group": "C2/m", "cell": {"a": 13.227, "b": 3.718, "c": 5.85, "beta": 105.8}, "sites": [["Ni", "4i", 0.0885, 0, 0.4609], ["Ni", "4i", 0.1831, 0, 0.91], ["Ni", "4i", 0.3623, 0, 0.8179], ["Ni", "4i", 0.4564, 0, 0.2824], ["Pt", "4i", 0.2759, 0, 0.3565], ["Sn", "2a", 0, 0, 0]]}}, "run_times": {"relaxation_and_ground_state": ["The learned potential PET-OMat, first guess at the structure, which DFT may not use (11 atoms): 10 s on 4 vCPUs (AMD EPYC).", "r²SCAN single point, 2 runs (11 atoms): 11 s (240 k-points, light settings) and 12 s (72 k-points, spin-polarised) on 4 vCPUs (AMD EPYC).", "r²SCAN single point, 50 runs (spin-polarised): from 10 s (11 atoms, 240 k-points, light settings) to 67 s (22 atoms, 432 k-points) on 16 vCPUs, summing to 20 min.", "r²SCAN relaxation, 3 runs (spin-polarised): from 28 s (11 atoms, 336 k-points, 5 steps) to 50 s (22 atoms, 144 k-points, 5 steps) on 16 vCPUs (AMD EPYC), summing to 2.1 min.", "r²SCAN single point, 5 runs (11 atoms, 240 k-points, spin-polarised, light settings): 73 s to 5.4 min each on 16 vCPUs (AMD EPYC), summing to 12 min.", "r²SCAN single point with band energies, 2 runs (11 atoms, 864 k-points, bands at 216 k-points, spin-polarised): 54 to 72 s each on 16 vCPUs.", "r²SCAN single point with density of states (11 atoms, 144 k-points, 1,152-point k-mesh for the density of states, spin-polarised): 24 s on 16 vCPUs (AMD EPYC).", "r²SCAN+SOC single point with density of states (11 atoms, 144 k-points, 1,152-point k-mesh for the density of states): 1.8 min on 16 vCPUs (AMD EPYC).", "Together these used 10 vCPU-hours."]}}